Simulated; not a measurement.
{"formula": "SiP2O7", "space_group": "P6_3/m", "property": "infrared spectrum", "method": {"name": "r²SCAN, from the harmonic vibrations at Γ and the Born charges", "program": "dft", "known_error": "In our tests of r²SCAN on 200 measured infrared and Raman lines of 41 crystals, half of the frequencies were within 1.6% and nine in ten within 7%, soft ones worst, but no intensity was compared with a measurement."}, "notes": ["By symmetry, the optical modes are 4Ag + 4E1g + 5E2g, seen in Raman spectra alone; 5Au + 5E1u, seen in infrared spectra alone; and 5Bg + 5Bu + 5E2u, seen in neither.", "Only a few kinds of bond are examined in naming a mode's motion, so it may also stretch others.", "The lines are at their harmonic, transverse frequencies. Stability away from Γ wasn't calculated. Intensities are areas, averaged over directions and for a mole of the formula as it's written. A relative one has the largest as 100, and is null where symmetry forbids the line. Brackets give the direction of the field that is absorbed. Only the main shares of the kinetic energy are given.", "The remaining notes are on the crystal's structure and ground state.", "A real form can lie above another if it is made at high pressure or temperature. DFT can also misrank two forms, as r²SCAN puts rutile above anatase, and hcp Co above bcc.", "The gap in r²SCAN is typically 20 to 30% too narrow, by our tests."], "values": {"infrared_active_lines": 10, "strongest_line_cm-1": 1144, "its_intensity_km_per_mol": 3458, "total_intensity_km_per_mol": 9858, "highest_polar_longitudinal_frequency_cm-1": 1291, "lines": [{"frequency_cm-1": 96, "symmetry": "E2u", "relative_intensity": null, "raman_active": false, "kinetic_energy": "O 57%, P 27%, Si 16%", "motion": "turns P₂O₇ groups"}, {"frequency_cm-1": 110, "symmetry": "E2g", "relative_intensity": null, "raman_active": true, "kinetic_energy": "O 94%", "motion": "bends P₂O₇ groups"}, {"frequency_cm-1": 171, "symmetry": "E1g", "relative_intensity": null, "raman_active": true, "kinetic_energy": "O 83%, P 17%", "motion": "turns P₂O₇ groups"}, {"frequency_cm-1": 217, "symmetry": "E1u (⊥ c)", "relative_intensity": 0, "raman_active": false, "kinetic_energy": "O 99%", "motion": "bends P₂O₇ groups"}, {"frequency_cm-1": 228, "symmetry": "E2g", "relative_intensity": null, "raman_active": true, "kinetic_energy": "O 79%, P 21%", "motion": "shifts P₂O₇ groups"}, {"frequency_cm-1": 268, "symmetry": "Bu", "relative_intensity": null, "raman_active": false, "kinetic_energy": "O 66%, Si 25%", "motion": "bends P₂O₇ groups"}, {"frequency_cm-1": 289, "symmetry": "Bg", "relative_intensity": null, "raman_active": false, "kinetic_energy": "O 74%, P 26%"}, {"frequency_cm-1": 329, "symmetry": "Ag", "relative_intensity": null, "raman_active": true, "kinetic_energy": "O 99%", "motion": "turns P₂O₇ groups"}, {"frequency_cm-1": 356, "symmetry": "E2u", "relative_intensity": null, "raman_active": false, "kinetic_energy": "O 88%", "motion": "bends P₂O₇ groups"}, {"frequency_cm-1": 361, "symmetry": "Au (∥ c)", "relative_intensity": 2, "raman_active": false, "kinetic_energy": "O 96%", "motion": "bends P₂O₇ groups"}, {"frequency_cm-1": 365, "symmetry": "Bu", "relative_intensity": null, "raman_active": false, "kinetic_energy": "O 98%", "motion": "turns P₂O₇ groups"}, {"frequency_cm-1": 381, "symmetry": "Bg", "relative_intensity": null, "raman_active": false, "kinetic_energy": "O 73%, P 27%"}, {"frequency_cm-1": 398, "symmetry": "E1u (⊥ c)", "relative_intensity": 15, "raman_active": false, "kinetic_energy": "O 83%, Si 16%", "motion": "bends P₂O₇ groups"}, {"frequency_cm-1": 448, "symmetry": "E1g", "relative_intensity": null, "raman_active": true, "kinetic_energy": "O 81%, P 19%", "motion": "bends P₂O₇ groups"}, {"frequency_cm-1": 472, "symmetry": "Au (∥ c)", "relative_intensity": 26, "raman_active": false, "kinetic_energy": "O 53%, P 47%", "motion": "bends P₂O₇ groups"}, {"frequency_cm-1": 481, "symmetry": "E2g", "relative_intensity": null, "raman_active": true, "kinetic_energy": "O 91%", "motion": "bends P₂O₇ groups"}, {"frequency_cm-1": 485, "symmetry": "E2u", "relative_intensity": null, "raman_active": false, "kinetic_energy": "O 47%, Si 45%"}, {"frequency_cm-1": 486, "symmetry": "E1u (⊥ c)", "relative_intensity": 49, "raman_active": false, "kinetic_energy": "O 51%, Si 41%"}, {"frequency_cm-1": 492, "symmetry": "Ag", "relative_intensity": null, "raman_active": true, "kinetic_energy": "O 90%", "motion": "bends P₂O₇ groups"}, {"frequency_cm-1": 580, "symmetry": "Bg", "relative_intensity": null, "raman_active": false, "kinetic_energy": "O 80%, P 20%", "motion": "bends P₂O₇ groups"}, {"frequency_cm-1": 587, "symmetry": "Au (∥ c)", "relative_intensity": 19, "raman_active": false, "kinetic_energy": "Si 79%, O 17%", "motion": "stretches Si–O"}, {"frequency_cm-1": 603, "symmetry": "E1g", "relative_intensity": null, "raman_active": true, "kinetic_energy": "O 74%, P 26%", "motion": "bends P₂O₇ groups"}, {"frequency_cm-1": 609, "symmetry": "E2g", "relative_intensity": null, "raman_active": true, "kinetic_energy": "O 75%, P 25%", "motion": "bends P₂O₇ groups"}, {"frequency_cm-1": 672, "symmetry": "E2u", "relative_intensity": null, "raman_active": false, "kinetic_energy": "O 44%, Si 29%, P 27%", "motion": "bends P₂O₇ groups"}, {"frequency_cm-1": 677, "symmetry": "E1u (⊥ c)", "relative_intensity": 12, "raman_active": false, "kinetic_energy": "O 47%, Si 28%, P 25%", "motion": "bends P₂O₇ groups"}, {"frequency_cm-1": 678, "symmetry": "Bu", "relative_intensity": null, "raman_active": false, "kinetic_energy": "Si 67%, O 24%", "motion": "stretches Si–O"}, {"frequency_cm-1": 725, "symmetry": "Bu", "relative_intensity": null, "raman_active": false, "kinetic_energy": "P 66%, O 34%", "motion": "stretches P–O symmetrically"}, {"frequency_cm-1": 730, "symmetry": "Ag", "relative_intensity": null, "raman_active": true, "kinetic_energy": "P 74%, O 26%", "motion": "stretches P–O symmetrically"}, {"frequency_cm-1": 1026, "symmetry": "Au (∥ c)", "relative_intensity": 53, "raman_active": false, "kinetic_energy": "O 86%", "motion": "stretches P–O"}, {"frequency_cm-1": 1100, "symmetry": "E1g", "relative_intensity": null, "raman_active": true, "kinetic_energy": "O 62%, P 38%", "motion": "stretches P–O antisymmetrically"}, {"frequency_cm-1": 1102, "symmetry": "E2g", "relative_intensity": null, "raman_active": true, "kinetic_energy": "O 62%, P 38%", "motion": "stretches P–O antisymmetrically"}, {"frequency_cm-1": 1142, "symmetry": "E2u", "relative_intensity": null, "raman_active": false, "kinetic_energy": "O 64%, P 36%", "motion": "stretches P–O antisymmetrically"}, {"frequency_cm-1": 1144, "symmetry": "E1u (⊥ c)", "relative_intensity": 100, "raman_active": false, "kinetic_energy": "O 64%, P 36%", "motion": "stretches P–O antisymmetrically"}, {"frequency_cm-1": 1147, "symmetry": "Bg", "relative_intensity": null, "raman_active": false, "kinetic_energy": "O 96%", "motion": "stretches P–O symmetrically"}, {"frequency_cm-1": 1173, "symmetry": "Ag", "relative_intensity": null, "raman_active": true, "kinetic_energy": "O 86%", "motion": "stretches P–O symmetrically"}, {"frequency_cm-1": 1180, "symmetry": "Bu", "relative_intensity": null, "raman_active": false, "kinetic_energy": "O 79%, P 16%", "motion": "stretches P–O symmetrically"}, {"frequency_cm-1": 1208, "symmetry": "Au (∥ c)", "relative_intensity": 10, "raman_active": false, "kinetic_energy": "O 92%", "motion": "stretches P–O antisymmetrically"}, {"frequency_cm-1": 1289, "symmetry": "Bg", "relative_intensity": null, "raman_active": false, "kinetic_energy": "O 78%, P 22%", "motion": "stretches P–O antisymmetrically"}]}, "structure": {"cell": {"a": 4.72, "c": 12.032}, "sites": [["Si", "2b", 0, 0, 0], ["P", "4f", "1/3", "2/3", 0.12], ["O", "2c", "1/3", "2/3", 0.25], ["O", "12i", 0.064, 0.3298, 0.086]], "relaxed_in": "r²SCAN", "starting_structure": "a calculated one from the Open Quantum Materials Database"}, "ground_state": {"method": "r²SCAN", "program": "dft", "energy_above_hull_meV_per_atom": 6, "magnetic_order": "none"}, "notes_on_the_results": {"notes": ["The Born charges, as means over directions and each element's atoms, are 4.25 for Si, 3.92 for P and −1.73 for O. A line's dipole needn't follow from the mean Born charges, since their principal values run from −4.29 to −0.83 for O.", "The remaining notes are on the crystal's structure and ground state.", "The crystal lies 6 meV per atom above another structure of this formula, a measured one (COD 8103663) in space group P2_1/c."]}, "run_times": {"this_property": ["r²SCAN DFPT Γ-point phonons, permittivity and Born charges with their ground state (20 atoms, 50 k-points, further k-points of its own for the field's response): 34 s on 16 vCPUs (AMD EPYC)."]}}